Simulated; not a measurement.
{"formula": "Rb2B12H12", "space_group": "Fm-3", "property": "Seebeck coefficient against doping and temperature", "of": {"carriers": "electrons"}, "method": {"name": "Boltzmann equation at a constant relaxation time, on HSE06's bands with spin–orbit coupling, as our own script fitted them to its levels and r²SCAN's", "program": "The DFT code and BoltzTraP2 26.3.1", "known_error": "In our only tests with gaps over 1 eV in r²SCAN, on three oxides and TiCoSb, whose gaps reach 2.2 eV, it fell short of all 14 measured coefficients, typically by a third."}, "notes": ["BoltzTraP2 interpolated the bands from 100 k-points that symmetry leaves distinct, and misses further points near the edges by about 7 meV.", "Each mass is that of one parabolic band with as many electrons and the same conductivity or Seebeck coefficient.", "While one sign of carrier conducts, the coefficient depends on how the relaxation time changes with energy, and not on its length. The second set of values has scattering in proportion to the density of states, which in doped crystals missed measurements by more, nearly always falling short, and sometimes had the wrong sign.", "The highest power factor is sought among the dopings of 10¹⁷ to 10²¹ per cm³ that give the coefficient the carriers' own sign, and leave the Fermi level within 0.5 eV of the gap.", "Doping only moves the Fermi level in the static crystal's bands, which is crude at 10²¹ per cm³. Phonon drag and polarons are left out, and whether the crystal can be so doped or so heated isn't calculated.", "The remaining notes are on the crystal's structure and ground state.", "The gap in r²SCAN is typically 20 to 30% too narrow, by our tests."], "caution": "Some of these results are doubtful; see the notes after them.", "structure": {"cell": {"a": 10.843}, "sites": [["Rb", "8c", 0.25, 0.25, 0.25], ["B", "48h", 0, 0.0816, 0.1326], ["H", "48h", 0, 0.1384, 0.2273]], "relaxed_in": "r²SCAN", "starting_structure": "a measured one from the Crystallography Open Database"}, "values": {"net_doping_per_cm3": [1e+18, 1e+19, 1e+20, 1e+21], "seebeck_coefficient_microvolt_per_K": {"300 K": [-421, -229, -79, null], "600 K": [-512, -316, -138, null], "900 K": [-565, -368, -181, null]}, "seebeck_coefficient_with_scattering_by_density_of_states_microvolt_per_K": {"300 K": [-371, -184, -52, null], "600 K": [-462, -267, -97, null], "900 K": [-512, -316, -133, null]}, "conductivity_over_relaxation_time_1e18_per_ohm_m_s": {"300 K": [0.048, 0.48, 4.6, null], "600 K": [0.046, 0.46, 4.5, null], "900 K": [0.044, 0.44, 4.3, null]}, "fermi_level_above_the_conduction_band_bottom_eV": {"300 K": [-0.06, 0.01, 0.13, null], "600 K": [-0.18, -0.05, 0.11, null], "900 K": [-0.32, -0.13, 0.08, null]}, "conductivity_mass_in_electron_masses": {"300 K": [0.58, 0.59, 0.61, null], "600 K": [0.61, 0.61, 0.63, null], "900 K": [0.63, 0.64, 0.66, null]}, "seebeck_mass_in_electron_masses": {"300 K": [0.57, 0.57, 0.59, null], "600 K": [0.58, 0.58, 0.58, null], "900 K": [0.58, 0.58, 0.58, null]}, "highest_power_factor_over_relaxation_time_1e10_W_per_m_K2_s": {"300 K": 3.1, "600 K": 8.5, "900 K": 15}, "doping_at_that_power_factor_per_cm3": {"300 K": 4e+19, "600 K": 1e+20, "900 K": 2e+20}, "seebeck_coefficient_at_that_power_factor_microvolt_per_K": {"300 K": -129, "600 K": -140, "900 K": -146}, "gap_of_these_bands_eV": 6.67}, "ground_state": {"method": "r²SCAN", "program": "dft", "energy_above_hull_meV_per_atom": 0, "magnetic_order": "none"}, "notes_on_the_results": {"notes": ["The bands are r²SCAN's, corrected by a fit to HSE06's own levels at 71 k-points. Near the edges the fit misses a point that is left out of it by about 11 meV, on average.", "The bands have a gap of 6.67 eV, against a gap of 6.03 eV in r²SCAN with spin–orbit coupling.", "Within 0.3 eV of their bottom, the conduction bands have minima at Γ (one valley). Near the valence band's top the fit misses one of HSE06's own levels by 53 meV.", "A null Seebeck coefficient at one doping is where the Fermi level would lie over 0.5 eV beyond the gap, which wasn't calculated."]}, "run_times": {"this_property": ["r²SCAN+SOC single point with band energies, 6 runs (26 atoms, 3×3×3 k-mesh): from 5 s (bands at 3 k-points) to 27 s (bands at 72 k-points) on 16 vCPUs (AMD EPYC), summing to 73 s.", "Gaussian-process model of a hybrid's correction to the bands, 4 runs: 1 to 3 s each on 4 vCPUs (AMD EPYC), summing to 8 s.", "HSE06+SOC single point with band energies, 3 runs (26 atoms, 16 k-points, light settings): from 68 s (bands at 20 k-points) to 1.7 min (bands at 28 k-points) on 16 vCPUs (AMD EPYC), summing to 4.2 min.", "BoltzTraP2, band interpolation and Boltzmann transport (26 atoms, 10 bands, 100 irreducible k-points): 6 s on 4 vCPUs (AMD EPYC).", "BoltzTraP2, band interpolation and search for valleys (26 atoms, 10 bands, 100 irreducible k-points): 3 s on 4 vCPUs (AMD EPYC).", "Together these used 88 vCPU-minutes."]}}